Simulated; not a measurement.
{"formula": "BaLaPt2", "space_group": "P4/mmm", "property": "plasma frequency and Fermi velocity", "method": {"name": "r²SCAN", "program": "The DFT code and BoltzTraP2 26.3.1", "known_error": "In our tests on 28 metals, its plasma frequencies missed the measured ones by 13% in the median and were mostly too high, most of all in the magnets Fe and FeSn, at 1.7 and 2.6 times the measured."}, "notes": ["BoltzTraP2 interpolated the bands from 1183 irreducible k-points. The sums over the Fermi surface are at 300 K, without spin–orbit coupling. The plasma frequency is Drude's, unscreened. All electrons are taken to have one mean free path λ, which isn't calculated. Correlations that make electrons heavier are left out."], "values": {"plasma_frequency_eV": 4.5, "rms_fermi_velocity_1e5_m_per_s": 6.24, "resistivity_times_mean_free_path_1e-16_ohm_m2": 16.4, "lowest_plasma_frequency_eV": 3.8, "highest_plasma_frequency_eV": 4.81, "resistivity_times_mean_free_path_along_best_axis_1e-16_ohm_m2": 14.4, "resistivity_times_mean_free_path_along_worst_axis_1e-16_ohm_m2": 23.0}, "structure": {"cell": {"a": 3.728, "c": 7.573}, "sites": [["Ba", "1a", 0, 0, 0], ["La", "1b", 0, 0, 0.5], ["Pt", "2h", 0.5, 0.5, 0.292]], "relaxed_in": "r²SCAN", "starting_structure": "a calculated one from the Alexandria database"}, "ground_state": {"method": "r²SCAN", "program": "dft", "energy_above_hull_meV_per_atom": 49, "magnetic_order": "none"}, "notes_on_the_results": {"notes": ["The plasma frequency is 4.81 eV in the ab plane and 3.80 along c, with a root mean square of 4.50. On their own k-mesh, these sums have 0.52 states per eV and atom at the Fermi level.", "The resistivity times λ is 14.4 × 10⁻¹⁶ Ω m² in the ab plane and 23.0 along c, with a harmonic mean of 16.4."]}, "run_times": {"this_property": ["r²SCAN single point with band energies, 6 runs (4 atoms, 432 k-points): from 11 s (bands at 75 k-points) to 20 s (bands at 320 k-points) on 4 vCPUs (AMD EPYC), summing to 1.8 min.", "r²SCAN single point with band energies (4 atoms, 432 k-points, bands at 1,183 k-points): 13 s on 16 vCPUs (AMD EPYC).", "BoltzTraP2, band interpolation and Boltzmann transport, 4 runs (4 atoms): from 9 s (3 bands, 75 irreducible k-points) to 12 s (3 bands, 1,183 irreducible k-points) on 4 vCPUs (Intel Xeon), summing to 40 s.", "Together these used 13 vCPU-minutes."]}}